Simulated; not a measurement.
{"formula": "Na4BaBi2", "space_group": "R-3m", "property": "orbital make-up of the electronic states", "method": {"name": "r²SCAN+rVV10, with Löwdin's projections of the states", "program": "our DFT code", "known_error": "In our tests on 61 crystals, our DFT code and VASP agreed within 0.05 eV on a centre and 1 point on a share nine times in ten, but another choice of orbitals often changes a share by 10 to 60% of itself, and typically moves a centre by 0.1 eV, or by 0.3 for an early metal's d and 0.7 for a metal's p."}, "notes": ["Our DFT code projects the states on free atoms' orbitals, made orthogonal by Löwdin's method, and our own script averages over energy, so counts and shares are approximate.", "A shell's centre is the mean energy of the middle 80% of its filled states, over all its element's atoms, and its marks are the means around their 10% and 90% points. Its count includes its share of the bonds, so a formally empty shell has one too.", "Energies are from the valence-band top, and states are counted down to −17 eV. A shell may have gaps between its marks, so its centre is a mean and needn't be a level. Weight in a distant band can pull a mark far out, and the centre too.", "The shares of the highest filled and the lowest empty state are means over any states that are degenerate with them. Those within 0.3 eV can differ, since a flatter band nearby can outweigh that state.", "The empty d shell of Ba is projected on for the shares, and not for the counts.", "The d shell of Ba is wide enough to take in part of the neighbours' states, so its weight in the filled states can be too high.", "These states are calculated without spin–orbit coupling, which would split Ba 5p and Bi 6p, and could mix or swap the make-up of the band edges.", "The remaining notes are on the crystal's structure and ground state.", "The ground state's two gaps alone don't show whether spin–orbit coupling has inverted the bands.", "Without spin–orbit coupling, the gap in r²SCAN+rVV10 of a compound of Pb, Bi or Po can be far wider than the real one, as it is in PbTe and Bi₂Te₃.", "With spin–orbit coupling a gap in r²SCAN+rVV10 is usually too narrow, unless the bands are inverted, so it needn't be nearer the real one than the gap without."], "caution": "Some of these results are doubtful; see the notes after them.", "structure": {"cell": {"a": 5.356, "c": 27.536}, "sites": [["Na", "6c", 0, 0, 0.1379], ["Na", "6c", 0, 0, 0.4188], ["Ba", "3a", 0, 0, 0], ["Bi", "6c", 0, 0, 0.2551]], "relaxed_in": "r²SCAN+rVV10", "starting_structure": "a calculated one from the Alexandria database"}, "values": {"filled_shells": {"Ba 5p": {"electrons_per_atom": 6.0, "centre_eV": -13.76, "lower_mark_eV": -13.8, "upper_mark_eV": -13.7}, "Bi 6s": {"electrons_per_atom": 1.8, "centre_eV": -9.65, "lower_mark_eV": -9.8, "upper_mark_eV": -9.4}, "Bi 6p": {"electrons_per_atom": 4.8, "centre_eV": -1.06, "lower_mark_eV": -2.1, "upper_mark_eV": -0.4}}, "shares_within_0.3_eV_of_the_valence_band_top_percent": {"Bi 6p": 92, "Ba 5d": 4, "the rest": 4}, "shares_within_0.3_eV_of_the_conduction_band_bottom_percent": {"Bi 6s": 23, "Bi 6p": 16, "Ba 5d": 3, "the rest": 58}, "shares_of_the_highest_filled_state_percent": {"Bi 6p": 96, "the rest": 4}, "shares_of_the_lowest_empty_state_percent": {"Bi 6s": 28, "Bi 6p": 4, "Ba 5d": 2, "the rest": 67}}, "ground_state": {"method": "r²SCAN+rVV10", "program": "our DFT code", "energy_above_hull_meV_per_atom": 13, "magnetic_order": "none"}, "notes_on_the_results": {"notes": ["The highest energy at which Ba 5p holds most of the states is −13.70 eV, and the next band begins 3.75 eV above that.", "At the conduction-band bottom the band is so light that few k-points lie near it, so the shares within 0.3 eV of it may be off by 10 points.", "The rest of the states lies in shells that aren't named, such as most elements' outer s, or in no orbital, as between the atoms. At the conduction-band bottom it is so large that the named shells are a poor description. Most metals' empty p shells aren't projected on, so their neighbours' counts and shares take in part of that weight."]}, "run_times": {"this_property": ["Our DFT code, r²SCAN+rVV10 single point with density of states, 2 runs (7 atoms, 7×7×7 k-mesh, 12×12×12 k-mesh for the density of states): 9 to 11 s each on 16 vCPUs (AMD EPYC).", "Of these, the runs added for the analysis of the shells (methods run: r²SCAN+rVV10) used 2.9 vCPU-minutes.", "Of these, the runs added for the analysis of the band edges (methods run: r²SCAN+rVV10) used 2.4 vCPU-minutes.", "A calculation may also rest on runs that weren't added for it."]}}